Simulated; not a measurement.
{"formula": "InF3", "space_group": "Im-3", "property": "refractive index and optical absorption", "method": {"name": "r²SCAN by independent particles, moved to HSE06's gap, without excitons, local fields, phonons or spin–orbit coupling", "program": "dft", "known_error": "In our tests on 54 crystals with direct gaps over 1.2 eV, it missed the refractive index measured below the gap by 3% on average, while Abbe numbers were about a quarter too high, and absorption near the edge was often only half the measured."}, "notes": ["The onsets rest on HSE06's gap, which is too narrow in such halides, and leave out excitons, which lower a real edge and so take back part of that error. In our tests on five, that gap lay from 1.5 eV under the measured edge of absorption to 0.3 above it.", "The remaining notes are on the crystal's structure and ground state.", "The gap of a halide in r²SCAN is typically 25 to 35% too narrow, by our tests."], "values": {"refractive_index_at_long_wavelengths": 1.43, "electronic_permittivity": 2.06, "refractive_index_at_589_nm": 1.44, "abbe_number": 72, "onset_of_direct_absorption_at_1_per_μm_eV": 6.83, "onset_above_band_gap_eV": 0.45, "onset_of_direct_absorption_at_10_per_μm_eV": 7.25, "direct_absorption_at_589_nm_per_μm": 0, "efficiency_of_an_ideal_solar_cell_0.5_μm_thick_by_direct_absorption_percent": 0.0}, "measured": ["Measured on InF3 (R-3c): refractive index 1.453 (at 589 nm).", "Measured on InF3 (R-3c): refractive index 1.453 (at 589 nm, only one index listed)."], "structure": {"cell": {"a": 8.01}, "sites": [["In", "8c", 0.25, 0.25, 0.25], ["F", "24g", 0, 0.1986, 0.2932]], "relaxed_in": "r²SCAN", "starting_structure": "a calculated one from the Open Quantum Materials Database"}, "ground_state": {"method": "r²SCAN", "program": "dft", "energy_above_hull_meV_per_atom": 7, "magnetic_order": "none"}, "notes_on_the_results": {"notes": ["Every transition is moved up by 1.26 eV, which makes the least direct gap 6.38 eV, as in HSE06. That is also its band gap.", "The transition across r²SCAN's least direct gap, at Γ, is forbidden or nearly so: its Kane energy 2|p|²/m is under 0.01 eV. The first transition at that point whose mean Kane energy is 1 eV or more lies 0.45 eV higher.", "Direct absorption that is under 1 per μm, but can still matter in a thick piece, begins at the least direct gap of 6.38 eV.", "Up to 13 eV, the mean ε₂, smoothed by 0.1 eV, has peaks of 1.3 at 10.0 eV and 0.89 at 11.7 eV.", "The remaining notes are on the crystal's structure and ground state.", "The crystal lies 7 meV per atom above another structure of this formula, a measured one (COD 1535574) in space group R-3c."]}, "run_times": {"this_property": ["HSE06 single point with band energies (16 atoms, 3×3×3 k-mesh, bands at 3 k-points): 13 s on 16 vCPUs (AMD EPYC).", "r²SCAN single point with independent-particle optics (16 atoms, 4×4×4 k-mesh, 121 bands, k·p interpolation between the k-points): 30 s on 4 vCPUs (AMD EPYC).", "r²SCAN single point with independent-particle optics (16 atoms, 4×4×4 k-mesh, 1 k-point for the optics, 33 empty bands): 9 s on 4 vCPUs (AMD EPYC).", "Together these used 6.1 vCPU-minutes."]}}